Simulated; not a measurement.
{"formula": "EuPt4Ag", "space_group": "F-43m", "property": "electric field gradients and quadrupole couplings", "method": {"name": "r²SCAN", "program": "dft", "known_error": "These runs use the DFT code's usual PAW data, as the ground state did."}, "notes": ["The gradients are for atoms at rest. Vzz is the tensor's principal value of largest size.", "Spin–orbit coupling is left out, which can move the gradients at and beside Eu and Pt. In our tests it moved some heavy elements' by next to nothing, and Bi's in Bi₂Se₃ by over half.", "We haven't compared a gradient at Pt with measurement, so the known error doesn't cover it.", "The gradients are those of the magnetic state, whose order, uneven filling of the orbitals or slight distortion can give a site a gradient or an asymmetry that the structure's symmetry forbids. Where it makes a site's atoms differ, the largest is given.", "The remaining notes are on the crystal's structure and ground state.", "r²SCAN puts Eu's filled 4f levels too high, which narrows the gap of a compound of divalent Eu or closes it, and its volume can be 5% too small. It also binds trivalent Eu too weakly, by about 0.6 eV for each Eu atom beyond its usual error, in our test against measurement.", "r²SCAN can choose the wrong magnetic order in a metal."], "caution": "The crystal's structure or ground state is in some doubt; see the notes after the results.", "structure": {"cell": {"a": 7.585}, "sites": [["Eu", "4a", 0, 0, 0], ["Pt", "16e", 0.6247, 0.6247, 0.6247], ["Ag", "4c", 0.25, 0.25, 0.25]], "relaxed_in": "r²SCAN", "starting_structure": "a calculated one from the Alexandria database"}, "values": {"sites": {"Eu": {"Vzz_1e21_V_per_m2": 0.0}, "Pt": {"Vzz_1e21_V_per_m2": -20.8, "asymmetry": 0.0, "Vzz_axis": "along ⟨111⟩"}, "Ag": {"Vzz_1e21_V_per_m2": 0.0}}}, "ground_state": {"method": "r²SCAN", "program": "dft", "energy_above_hull_meV_per_atom": 0, "magnetic_order": "ferromagnetic", "kind_of_order_is_decided_in_this_method": false}, "notes_on_the_results": {"notes": ["Among the atoms of Pt, Vzz lies along 4 different directions.", "By Löwdin's projections in the DFT code, Pt's d orbitals hold 8.99 electrons, and dxy + dx²−y² − (dxz + dyz)/2 − dz² is +0.21, with z along the axis of Vzz. These counts move charge from anions to cations, so they compare only between sites with like neighbours, and to about 0.03 electron. A positive imbalance makes Vzz more positive, but uneven p orbitals, which aren't counted, often outweigh it.", "The gradient at Pt is what is left of large parts that cancel.", "The remaining notes are on the crystal's structure and ground state.", "The magnetic order is undecided, since the lowest states are too close to rank with confidence."]}, "run_times": {"this_property": ["r²SCAN single point with electric field gradients (6 atoms, 15×15×15 k-mesh, spin-polarised): 1.8 min on 4 vCPUs (Intel Xeon).", "r²SCAN single point with electric field gradients on a coarser k-mesh as a check (6 atoms, 12×12×12 k-mesh, spin-polarised): 2.0 min on 4 vCPUs (Intel Xeon).", "r²SCAN single point (6 atoms, 1,024 k-points, spin-polarised): 1.7 min on 4 vCPUs (Intel Xeon).", "Together these used 22 vCPU-minutes."]}}